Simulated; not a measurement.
{"formula": "AgGaGe2Se6", "space_group": "Cc", "property": "electric field gradients and quadrupole couplings", "method": {"name": "r²SCAN+rVV10", "program": "dft", "known_error": "In our tests on 74 crystals, 83 quadrupole couplings of various elements lay typically 10% from the measured ones, and within 25% four times in five, though small ones can be far off."}, "notes": ["The gradients are for atoms at rest. Vzz is the tensor's principal value of largest size. A coupling is the size of eQVzz/h, for the isotope's tabulated quadrupole moment Q (Stone, IAEA, INDC(NDS)-0833, 2021). A site's number counts its element's sites in the structure's order.", "The remaining notes are on the crystal's structure and ground state.", "r²SCAN+rVV10 puts Cu's and Ag's filled d levels too high, so such a compound's gap is typically 0.6 to 1.1 eV too narrow, and can close."], "caution": "Some of these results are doubtful; see the notes after them.", "structure": {"cell": {"a": 7.082, "b": 12.44, "c": 12.41, "beta": 105.43}, "sites": [["Ag", "4a", 0, 0.2055, 0], ["Ga", "4a", 0.0618, 0.124, 0.5853], ["Ge", "4a", 0.2207, 0.0035, 0.8574], ["Ge", "4a", 0.4325, 0.2552, 0.8046], ["Se", "4a", 0.0198, 0.4276, 0.3353], ["Se", "4a", 0.2361, 0.0324, 0.0468], ["Se", "4a", 0.24, 0.2927, 0.6218], ["Se", "4a", 0.2572, 0.1819, 0.3164], ["Se", "4a", 0.2788, 0.3369, 0.932], ["Se", "4a", 0.4339, 0.4259, 0.2388]], "relaxed_in": "r²SCAN+rVV10", "starting_structure": "a calculated one from the Materials Project"}, "values": {"sites": {"Ag": {"Vzz_1e21_V_per_m2": 11.1, "asymmetry": 0.33}, "Ga": {"Vzz_1e21_V_per_m2": 1.53, "asymmetry": 0.82, "Vzz_axis": "at 84° to its shortest bond (to Se)", "isotope": "69Ga", "quadrupole_coupling_size_MHz": 6.34, "highest_NQR_line_MHz": 3.51}, "Ge1": {"Vzz_1e21_V_per_m2": -2.47, "asymmetry": 0.89, "isotope": "73Ge", "quadrupole_coupling_size_MHz": 11.7, "highest_NQR_line_MHz": 1.82}, "Ge2": {"Vzz_1e21_V_per_m2": 2.73, "asymmetry": 0.51, "isotope": "73Ge", "quadrupole_coupling_size_MHz": 12.9, "highest_NQR_line_MHz": 2.11}, "Se1": {"Vzz_1e21_V_per_m2": -42.9, "asymmetry": 0.28}, "Se2": {"Vzz_1e21_V_per_m2": -27.8, "asymmetry": 0.82}, "Se3": {"Vzz_1e21_V_per_m2": -28.1, "asymmetry": 0.91}, "Se4": {"Vzz_1e21_V_per_m2": -35.2, "asymmetry": 0.32}, "Se5": {"Vzz_1e21_V_per_m2": -31.6, "asymmetry": 0.85}, "Se6": {"Vzz_1e21_V_per_m2": -35.2, "asymmetry": 0.74}}}, "ground_state": {"method": "r²SCAN+rVV10", "program": "dft", "energy_above_hull_meV_per_atom": 18, "magnetic_order": "none"}, "notes_on_the_results": {"notes": ["By Löwdin's projections, Ga's p orbital along the axis of Vzz holds 0.57 electrons, and the two across it 0.59 each on average. These counts move charge from anions to cations, so they compare only between sites with like neighbours, and to about 0.03 electron. In our tests an imbalance of under 0.2 electron followed the gradient poorly.", "Where the asymmetry is near 1, Vzz's sign and axis say little."]}, "run_times": {"this_property": ["r²SCAN+rVV10 single point with electric field gradients (20 atoms, 75 k-points): 27 s on 16 vCPUs (AMD EPYC).", "r²SCAN+rVV10 single point (20 atoms, 75 k-points): 52 s on 16 vCPUs (AMD EPYC).", "Together these used 21 vCPU-minutes."]}}